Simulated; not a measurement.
{"formula": "BaAgCmSe3", "space_group": "Cmcm", "property": "relaxed structure and formation energy", "method": {"name": "r²SCAN+rVV10", "program": "dft", "known_error": "On compounds of Pa to Cm in our tests, with or without rVV10, it missed over 50 measured formation enthalpies by 0.07 to 0.08 eV per atom and 147 volumes by 2.2% on average."}, "notes": ["DFT took every step of the relaxation. No distortion of lower symmetry was looked for, except any that an order of spins or orbitals brings, so the crystal may be unstable against one.", "The values with spin–orbit coupling rest on a further run, with no atom moved and the spins started along c. All the others leave it out. With Pa to Cm we haven't tested the coupling's effect on the formation energy against measurement, and it can differ much between functionals and between programs.", "The hull is built from a list of measured and predicted phases of these elements, in the same method. Most of those were relaxed by a learned potential and then loosely by DFT, which in a few left the potential's cell as it was.", "In our tests the cohesive energies of 22 transition metals missed by 0.4 eV per atom on average, and a compound carries its elements' errors in proportion.", "In our tests the cohesive energies of Th to Cm missed by up to 1 eV per atom.", "The density takes Cm's mass number as 247.", "A label such as Se1 counts that element's sites, in the structure's order.", "Our list of phases has no other structure of this formula, so none was compared.", "Nearly all the compounds of Cm from which the hull is built are copies of like elements' compounds, so a missing competing phase is likelier than usual.", "Curium has no stable isotope, so this crystal is radioactive.", "Its gap is called direct or indirect in the zone of the magnetic cell, which is twice as large as the crystal's primitive cell and folds its bands.", "The gap in r²SCAN+rVV10 is typically 20 to 30% too narrow, by our tests.", "With spin–orbit coupling a gap in r²SCAN+rVV10 is usually too narrow, so it needn't be nearer the real one than the gap without.", "r²SCAN+rVV10 can choose the wrong magnetic order, or give one to a crystal that really has none."], "caution": "Some of these results are doubtful; see the notes after them.", "values": {"formation_energy_eV_per_atom": -1.76, "energy_above_hull_meV_per_atom": 0, "cohesive_energy_eV_per_atom": 4.7, "band_gap_eV": 1.73, "gap_is_direct": false, "least_direct_gap_eV": 1.98, "density_g_per_cm3": 7.39, "volume_Å3_per_atom": 27.33, "magnetic_order": "antiferromagnetic", "kind_of_order_is_decided_in_this_method": true, "net_moment_μB_per_formula_unit": 0.0, "formation_energy_with_spin_orbit_eV_per_atom": -1.748, "band_gap_with_spin_orbit_eV": 1.58, "dimensions_of_bonding": 3, "is_polar": false, "nearest_neighbours_Å": {"Ag–Se": 2.62, "Cm–Se": 2.93, "Ba–Se": 3.23}, "neighbours": {"Ag": "4 Se (2 at 2.62 and 2 at 2.65 Å) and 4 Cm at 3.48 Å [AgSe₄ tetrahedron]", "Ba": "8 Se (2 at 3.23, 4 at 3.41 and 2 at 3.63 Å)", "Cm": "6 Se (2 at 2.93 and 4 at 2.96 Å) and 4 Ag at 3.48 Å [CmSe₆ octahedron, angles 86 to 94°]", "Se1": "2 Ag at 2.65 Å (108° apart), 2 Cm at 2.93 Å and 2 Ba at 3.23 Å", "Se2": "1 Ag at 2.62 Å, 2 Cm at 2.96 Å and 3 Ba (2 at 3.41 and 1 at 3.63 Å)"}, "shortest_distances_of_other_pairs_Å": {"Ag–Ba": 3.77}, "lowest_mixture_of_other_formulas": [{"formula": "BaCm2Se4", "space_group": "Pnma", "share_of_atoms": 0.583, "formation_energy_eV_per_atom": -2.2, "structure_is_by_analogy": true}, {"formula": "BaAg2Se2", "space_group": "Pnma", "share_of_atoms": 0.417, "formation_energy_eV_per_atom": -1.047, "structure_is_by_analogy": true}], "energy_above_that_mixture_meV_per_atom": -41}, "structure": {"cell": {"a": 4.296, "b": 14.134, "c": 10.801}, "sites": [["Ag", "4c", 0, 0.4697, 0.25], ["Ba", "4c", 0, 0.7502, 0.25], ["Cm", "4a", 0, 0, 0], ["Se", "4c", 0, 0.0799, 0.25], ["Se", "8f", 0, 0.3614, 0.0532]], "relaxed_in": "r²SCAN+rVV10", "before_relaxation": {"source": "a guess, made by putting other elements into another crystal's structure, with its cell estimated from like compounds, by learned potentials and a fit to DFT's volumes", "space_group": "Cmcm", "cell": {"a": 4.33, "b": 14.403, "c": 10.836}, "sites": [["Ag", "4c", 0, 0.4711, 0.25], ["Ba", "4c", 0, 0.7506, 0.25], ["Cm", "4a", 0, 0, 0], ["Se", "4c", 0, 0.08, 0.25], ["Se", "8f", 0, 0.3631, 0.0541]]}}, "notes_on_the_results": {"notes": ["Through its 4 Se, Ag shares edges with 3 Ba and 4 Cm, and corners with 2 Ag (Ag–Se–Ag 108°) and 4 Ba. Through its 8 Se, Ba shares faces with 2 Ba, edges with 3 Ag, 4 Ba and 6 Cm, and corners with 4 Ag and 4 Cm. Through its 6 Se, Cm shares edges with 4 Ag, 6 Ba and 2 Cm, and corners with 4 Ba and 2 Cm (Cm–Se–Cm 135°).", "The formation energy is relative to fcc Ag, bcc Ba, antiferromagnetic distorted double hcp Cm and trigonal Se.", "The relaxed crystal is itself among the listed phases, one built by analogy with a form of BaYAgSe₃.", "Its band edges weren't searched for again with spin–orbit coupling, so its gap with that may be too wide."]}, "run_times": {"relaxation_and_ground_state": ["r²SCAN+rVV10 single point, 3 runs (12 atoms, 48 k-points, spin-polarised): from 37 s (light settings) to 1.7 min on 4 vCPUs, summing to 3.0 min.", "r²SCAN+rVV10 single point, 10 runs (spin-polarised): from 27 s (12 atoms, 48 k-points, light settings) to 2.2 min (24 atoms, 72 k-points) on 16 vCPUs (Intel Xeon), summing to 7.9 min.", "r²SCAN+rVV10 relaxation (12 atoms, 48 k-points, spin-polarised, 6 steps): 68 s on 16 vCPUs (AMD EPYC).", "r²SCAN+rVV10 single point with band energies, 3 runs (24 atoms, spin-polarised): from 61 s (12 k-points, bands at 13 k-points) to 3.5 min (72 k-points, bands at 68 k-points) on 16 vCPUs (Intel Xeon), summing to 7.4 min.", "r²SCAN+rVV10+SOC single point with band energies (24 atoms, 12 k-points, bands at 13 k-points): 5.8 min on 16 vCPUs (AMD EPYC).", "Together these used 6.1 vCPU-hours."]}}